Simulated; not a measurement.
{"formula": "V6PtSb", "space_group": "Pm-3", "property": "a calculation that gave no result", "of": {"calculation": "magnetocrystalline anisotropy", "settings": {"functional": "r2SCAN", "self-consistent": false}}, "method": {"name": "magnetocrystalline anisotropy, for the crystal as relaxed in r²SCAN", "program": "dft"}, "notes": ["The remaining notes are on the crystal's structure and ground state.", "r²SCAN can give a metal moments that are too large, or that the real one lacks, and can choose the wrong order."], "caution": "The crystal's structure or ground state is in some doubt; see the notes after the results.", "structure": {"cell": {"a": 4.865}, "sites": [["V", "6f", 0.2436, 0, 0.5], ["Pt", "1a", 0, 0, 0], ["Sb", "1b", 0.5, 0.5, 0.5]], "relaxed_in": "r²SCAN", "starting_structure": "a calculated one from the Open Quantum Materials Database"}, "ground_state": {"method": "r²SCAN", "program": "dft", "energy_above_hull_meV_per_atom": 63, "magnetic_order": "antiferromagnetic"}, "notes_on_the_results": {"notes": ["The anisotropy is not settled, since the spins' response to spin–orbit coupling comes out unstable. An unstable response may be the method's fault, or the calculated collinear order may be no minimum.", "The remaining notes are on the crystal's structure and ground state.", "In its magnetic order, a distortion strains the crystal by up to 0.4% and shifts atoms by up to 0.01 Å, which is averaged out in the structure that is given."]}, "run_times": {"this_calculation": ["r²SCAN single point with force-theorem magnetic anisotropy, stopped by an error, 3 runs (16 atoms, 216 k-points, spin-polarised): 5.3 to 9.2 min each on 16 vCPUs (Intel Xeon), summing to 22 min."]}}